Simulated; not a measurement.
{"title": "Bi dissolved in W", "series": ["Bi in elemental metals, on the host's site", "Guests in W, on the host's site"], "method": "Plane-wave PAW DFT in our DFT code, in a neutral periodic cell of the ideal crystal, of fixed size, at 0 K, with no zero-point energy or spin–orbit coupling. The learned potential PET-OMat-S 1.0 proposed starting structures, and gives none of the values. r²SCAN relaxed them with quicker settings: a 2×2×2 k-mesh, a smearing of 0.2 eV, coarser grids, larger cores for a host's late metals, and plane waves that fade out around 390 eV. r²SCAN's energies are single points at those structures, on a 5×5×5 mesh (interpolated from a coarser one) with that cutoff at 390 eV and a search for lower electronic and magnetic states, and are extrapolated from a smearing of 0.1 eV to none. PBEsol, RPBE and optB86b-vdW gave single points on the coarse mesh, with spin only where r²SCAN has moments and with those structures stretched to each one's own lattice, and take r²SCAN's correction for the mesh.", "definitions": "A solution energy is that of putting one guest atom in the crystal, and is positive where that costs energy. The guest comes from rhombohedral Bi. A removed host atom joins the host. A relaxation volume is by how much the defect would swell a free crystal, from the cell's pressure. The strain energy is roughly what that swelling would take off the solution energy, and hasn't been taken off. A route's highest saddle includes the making of any vacancy, and so is its activation energy in equilibrium, along its easiest direction. Routes and sites that aren't listed aren't compared, and may be lower.", "known_errors": "These solution energies haven't been checked against measurements. In metals, solutes' activation energies by vacancies were on average 6% off the measured ones, and their differences 74%. That misses our mark for the differences. In tests, a final mesh 1.6 times as dense moved 9 solution energies by 0.03 eV on average (0.9% of their size, and 0.06 eV at most). Cells of twice the size moved 15 solution energies by 0.05 eV on average (1.4% of their size, and 0.19 eV at most). VASP in our DFT code's place moved 9 solution energies by 0.01 eV on average (0.3% of their size, and 0.03 eV at most).", "host": {"name": "W", "structure": "body-centred cubic", "space_group": "Im-3m (229)", "r²SCAN lattice constants, Å": [3.169, 3.169, 3.169], "r²SCAN bulk modulus, GPa": 319, "supercell": "108 sites, at least 13.44 Å from their images"}, "sites": {"on the W site": {"solution energy, eV": {"r²SCAN": 3.94, "PBEsol": 3.63, "RPBE": 3.88, "optB86b-vdW": 3.75}, "agreement": "r²SCAN, PBEsol, RPBE and optB86b-vdW put it from 3.63 to 3.94 eV, a spread of 8% of r²SCAN's value.", "in r²SCAN": {"guest's nearest atoms' distances, Å": {"W": [2.83, 2.83, 2.83, 2.83, 2.83, 2.83, 2.83, 2.83, 3.18, 3.18, 3.18, 3.18, 3.18, 3.18]}, "guest's Bader charge, e": -0.25, "guest's Bader volume, Å³": 18.8, "guest's moment, μB": 0.0, "relaxation volume, Å³": 6.6, "those distances in the perfect crystal, Å": {"W": [2.74, 2.74, 2.74, 2.74, 2.74, 2.74, 2.74, 2.74, 3.17, 3.17, 3.17, 3.17, 3.17, 3.17]}, "guest's distance from the site, Å": 0.0, "largest move of a host atom, Å": 0.08, "strain energy of the fixed cell, eV": 0.03, "atoms around the guest (x y z from it, Å)": "W 1.63 -1.63 1.63; W 1.63 1.63 1.63; W 1.63 -1.63 -1.63; W -1.63 1.63 1.63; W 1.63 1.63 -1.63; W -1.63 -1.63 1.63; W -1.63 1.63 -1.63; W -1.63 -1.63 -1.63; W 0.00 0.00 3.18; W 0.00 -3.18 0.00; W 0.00 3.18 0.00; W 0.00 0.00 -3.18; W 3.18 0.00 0.00; W -3.18 0.00 0.00"}}}, "compared": {"each route's highest saddle over the guest on its lowest site, eV": {"by vacancies": {"r²SCAN": 4.83, "PBEsol": 4.59, "RPBE": 4.32, "optB86b-vdW": 4.42}}}, "run_times": ["r²SCAN relaxation of the perfect supercell, in our DFT code (108 atoms): 88 s on 16 vCPUs (AMD EPYC).", "r²SCAN single points at the full cutoff, on the fine mesh with a search for lower electronic states, and on the coarse mesh, in our DFT code (108 atoms): 677 s on 16 vCPUs (AMD EPYC).", "single points in PBEsol, RPBE, optB86b-vdW, in our DFT code (108 atoms): 211 s on 8 vCPUs (AMD EPYC).", "relaxations of a reference crystal or molecule in each functional, in our DFT code, 4 runs (1 to 6 atoms): 4 to 50 s each on 8 vCPUs (AMD EPYC, Intel Xeon 6975P-C).", "a search for single sites' forms with the learned potential PET-OMat-S 1.0, which only proposes structures (108 atoms): 52 s on 4 vCPUs (AMD EPYC).", "r²SCAN relaxations of one site, in our DFT code (108 atoms): 162 s on 8 vCPUs (Intel Xeon 6975P-C).", "r²SCAN single points at the full cutoff, on the fine mesh with a search for lower electronic states, and on the coarse mesh, in our DFT code (108 atoms): 36 s on one H100.", "single points in PBEsol, RPBE, optB86b-vdW, in our DFT code (108 atoms): 11 s on one H100."]}